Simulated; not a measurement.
{"formula": "Ca3AuSn3", "space_group": "C2/m", "property": "relaxed structure and formation energy", "method": {"name": "r²SCAN", "program": "dft", "known_error": "On alloys and other crystals with few anions or none in our tests, it missed measured formation enthalpies by 0.05 eV per atom and volumes by 1.5% on average. Its competing phases and elements may have used any of our builds. Put on one zero, their energies agreed within 0.13 meV per atom in nine of ten, but about one magnetic run in fifty ended in another state."}, "notes": ["A learned potential took the relaxation's first steps, and DFT finished it. No distortion of lower symmetry was looked for, except any that an order of spins or orbitals brings, so the crystal may be unstable against one.", "The values with spin–orbit coupling rest on a further run, with no atom moved. All the others leave it out.", "The hull is built from a list of measured and predicted phases of these elements, in the same method. Most of those were relaxed by a learned potential and then loosely by DFT, which in a few left the potential's cell as it was.", "In our tests the cohesive energies of 22 transition metals missed by 0.4 eV per atom on average, and a compound carries its elements' errors in proportion.", "The states at the Fermi level are averaged over about 0.1 eV.", "A label such as Ca1 counts that element's sites, in the structure's order.", "The formation energy is relative to fcc Ca, fcc Au and grey Sn.", "Our list of phases has no other structure of this formula, so none was compared.", "r²SCAN puts grey tin, the reference for Sn, about 0.1 eV per atom too far below white tin, the metal (against the real difference in Mehl et al., arXiv:2010.07168). So a metal's formation energy can be about 0.1 eV too high for each Sn atom, as our fit to measured intermetallics also finds, with a wide scatter. That changes its energy above the hull only where elemental Sn is a competing phase."], "values": {"formation_energy_eV_per_atom": -0.772, "energy_above_hull_meV_per_atom": 0, "cohesive_energy_eV_per_atom": 3.55, "band_gap_eV": 0.0, "states_at_fermi_level_per_eV_per_atom": 0.24, "unenhanced_sommerfeld_coefficient_mJ_per_K2_per_mol_of_atoms": 0.57, "density_g_per_cm3": 5.79, "volume_Å3_per_atom": 27.59, "magnetic_order": "none", "formation_energy_with_spin_orbit_eV_per_atom": -0.779, "band_gap_with_spin_orbit_eV": 0.0, "states_at_fermi_level_with_spin_orbit_per_eV_per_atom": 0.24, "dimensions_of_bonding": 3, "is_polar": false, "nearest_neighbours_Å": {"Au–Sn": 2.75, "Sn–Sn": 2.89, "Ca–Sn": 3.21, "Ca–Au": 3.27}, "neighbours": {"Ca1": "4 Au (1 at 3.27, 2 at 3.34 and 1 at 3.55 Å), 7 Sn (4 at 3.28, 1 at 3.45 and 2 at 3.53 Å) and 1 Ca at 3.74 Å", "Ca2": "7 Sn at 3.21 to 3.39 Å and 2 Ca at 3.74 and 3.79 Å", "Ca3": "6 Sn at 3.26 to 3.35 Å, 2 Au at 3.30 Å and 2 Ca at 3.74 Å", "Au": "4 Sn (2 at 2.75, 1 at 2.79 and 1 at 3.02 Å) and 6 Ca at 3.27 to 3.55 Å", "Sn1": "3 Au (2 at 2.75 and 1 at 3.02 Å), 1 Sn at 2.91 Å and 6 Ca at 3.28 to 3.53 Å", "Sn2": "2 Sn at 2.89 and 2.91 Å (102° apart) and 7 Ca at 3.21 to 3.39 Å", "Sn3": "1 Au at 2.79 Å, 1 Sn at 2.91 Å (Au–Sn–Sn 104°) and 7 Ca at 3.26 to 3.35 Å"}, "lowest_mixture_of_other_formulas": [{"formula": "CaSn", "space_group": "Cmcm", "share_of_atoms": 0.571, "formation_energy_eV_per_atom": -0.75, "structure_is_from": "the Materials Project"}, {"formula": "CaAuSn", "space_group": "Pnma", "share_of_atoms": 0.429, "formation_energy_eV_per_atom": -0.802, "structure_is_from": "the Materials Project"}], "energy_above_that_mixture_meV_per_atom": 0}, "structure": {"cell": {"a": 11.27, "b": 4.723, "c": 15.394, "beta": 109.48}, "sites": [["Ca", "4i", 0.0381, 0, 0.3838], ["Ca", "4i", 0.0965, 0, 0.9201], ["Ca", "4i", 0.2397, 0, 0.2341], ["Au", "4i", 0.2508, 0, 0.614], ["Sn", "4i", 0.3632, 0, 0.4611], ["Sn", "4i", 0.3829, 0, 0.9236], ["Sn", "4i", 0.4714, 0, 0.7664]], "relaxed_in": "r²SCAN", "before_relaxation": {"source": "a calculated one from the Alexandria database", "space_group": "C2/m", "cell": {"a": 11.327, "b": 4.744, "c": 15.435, "beta": 109.28}, "sites": [["Ca", "4i", 0.036, 0, 0.3829], ["Ca", "4i", 0.0967, 0, 0.9206], ["Ca", "4i", 0.2379, 0, 0.2328], ["Au", "4i", 0.253, 0, 0.6156], ["Sn", "4i", 0.3627, 0, 0.4608], ["Sn", "4i", 0.3816, 0, 0.9238], ["Sn", "4i", 0.4748, 0, 0.7672]]}}, "notes_on_the_results": {"notes": ["The relaxed crystal is itself among the listed phases, one from Alexandria.", "No moments survive from a start with parallel spins.", "Its electrons could fill whole bands, but these overlap the next by at least 1.55 eV."]}, "run_times": {"relaxation_and_ground_state": ["The learned potential PET-MAD, first guess at the structure, which DFT may not use (14 atoms): 13 s on 4 vCPUs (AMD EPYC).", "r²SCAN single point, 4 runs (14 atoms): from 22 s (30 k-points, spin-polarised) to 1.9 min (288 k-points) on 4 vCPUs (Intel Xeon), summing to 3.4 min.", "r²SCAN relaxation (14 atoms, 120 k-points, 6 steps): 2.5 min on 4 vCPUs (Intel Xeon Platinum 8175M).", "r²SCAN single point with band energies (14 atoms, 144 k-points, bands at 178 k-points): 83 s on 4 vCPUs (AMD EPYC 9R45).", "r²SCAN single point with density of states (14 atoms, 54 k-points, 432-point k-mesh for the density of states): 71 s on 4 vCPUs (Intel Xeon 6975P-C).", "r²SCAN+SOC single point with density of states (14 atoms, 54 k-points, 432-point k-mesh for the density of states): 50 s on 16 vCPUs (Intel Xeon 6975P-C).", "Together these used 48 vCPU-minutes."]}}